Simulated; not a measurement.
{"formula": "CrTi2F9", "space_group": "C2", "property": "electronic permittivity and Born charges", "method": {"name": "HSE06 perturbation theory, with the ions held, on the structure from r²SCAN+U (U = 1 eV on Cr and 1.4 eV on Ti), in its magnetic order", "program": "dft", "known_error": "In our tests of HSE06 on 15 magnetic insulators, beside four in which it gave no value or didn't finish, the electronic permittivity was typically 6% from the measured one, and no crystal's mean error was much over 10%, except in two compounds of Eu, whose values were 20 and 51% too high."}, "notes": ["The indices and the reflectance, at normal incidence, hold well below the gap and above the vibrations, and the polarisability is by Clausius and Mossotti's relation. A single permittivity is a mean over directions, and the single index and the reflectance follow from the mean electronic permittivity. The principal indices are listed lowest first, and the birefringence is their spread.", "Tensors have x along a and y in the plane of a and b, and a Born tensor is that of the atom at its site's listed position, with a row for each direction of the field. An element's sites are numbered in the structure's order.", "The structure's stability wasn't tested in HSE06.", "The remaining notes are on the crystal's structure and ground state.", "In our tests on five chlorides and bromides, the gap in r²SCAN with a U was up to 1.5 eV too narrow. We have tested no fluoride, whose gap may be several eV too narrow.", "r²SCAN+U can choose the wrong magnetic order, or give one to a crystal that really has none.", "With a U, an order of the d orbitals can distort a crystal far more than it really does."], "caution": "Some of these results are doubtful; see the notes after them.", "structure": {"cell": {"a": 9.56, "b": 5.506, "c": 6.759, "beta": 90.37}, "sites": [["Cr", "2a", 0, 0, 0], ["Ti", "4c", 0.1666, 0.5024, 0.3289], ["F", "2b", 0, 0.5088, 0.5], ["F", "4c", 0.0829, 0.2409, 0.1624], ["F", "4c", 0.0842, 0.7491, 0.1613], ["F", "4c", 0.1611, 0.997, 0.8375], ["F", "4c", 0.2499, 0.2683, 0.502]], "relaxed_in": "r²SCAN+U (U = 1 eV on Cr and 1.4 eV on Ti)", "starting_structure": "a calculated one, made by putting other elements into a structure from the Materials Project or the Crystallography Open Database and relaxing it with the learned potential PET-OMat"}, "values": {"electronic_permittivity": 2.28, "refractive_index": 1.51, "principal_refractive_indices": [1.502, 1.504, 1.52], "birefringence": 0.017, "reflectance_below_the_gap": 0.041, "electronic_polarisability_Å3_per_formula_unit": 12.7, "electronic_permittivity_tensor": [[2.29, 0, -0.02], [0, 2.26, 0], [-0.02, 0, 2.28]], "born_charges_e": [{"site": "Cr", "mean": 3.6, "tensor": [[3.62, 0, -0.05], [0, 3.57, 0], [-0.02, 0, 3.59]]}, {"site": "Ti", "mean": 3.86, "tensor": [[3.78, -0.19, 0.12], [-0.2, 3.92, -0.3], [0.1, -0.23, 3.88]]}, {"site": "F1", "mean": -1.24, "tensor": [[-1.88, 0, 0.92], [0, -0.6, 0], [0.87, 0, -1.24]]}, {"site": "F2", "mean": -1.22, "tensor": [[-0.87, -0.57, -0.48], [-0.56, -1.57, -0.79], [-0.49, -0.82, -1.22]]}, {"site": "F3", "mean": -1.29, "tensor": [[-0.92, 0.59, -0.48], [0.62, -1.65, 0.87], [-0.52, 0.88, -1.3]]}, {"site": "F4", "mean": -1.24, "tensor": [[-1.92, -0.03, 0.94], [0.02, -0.57, -0.05], [0.96, -0.01, -1.24]]}, {"site": "F5", "mean": -1.28, "tensor": [[-0.94, 0.59, -0.53], [0.56, -1.61, 0.83], [-0.48, 0.78, -1.3]]}]}, "ground_state": {"method": "r²SCAN+U", "program": "dft", "energy_above_hull_meV_per_atom": 13, "magnetic_order": "ferrimagnetic"}, "notes_on_the_results": {"notes": ["Where the gap without exact exchange is narrow or closed, as it is here, HSE06's electronic permittivity can be far off.", "The remaining notes are on the crystal's structure and ground state.", "The crystal's relaxation began in space group P-3m1 with 12 atoms in the primitive cell, and didn't keep that symmetry."]}, "run_times": {"this_property": ["HSE06 single point (12 atoms, 48 k-points, spin-polarised): 4.6 min on 16 vCPUs (AMD EPYC).", "HSE06 DFPT permittivity and Born charges with their ground state (12 atoms, 48 k-points, further k-points of its own for the field's response, spin-polarised): 3.9 min on 32 vCPUs (AMD EPYC).", "Together these used 3.3 vCPU-hours."]}}